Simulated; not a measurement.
{"formula": "GaTeS3", "space_group": "P2_1/c", "property": "lattice thermal conductivity", "of": {"temperature_K": 300}, "method": {"name": "the phonons' Boltzmann equation with three-phonon, four-phonon and isotope scattering, and wave-like tunnelling between branches, on forces from r²SCAN+rVV10", "program": "The DFT code, phono3py 4.13 and FourPhonon 1.3, with our own scripts for the force constants", "known_error": "In our test of r²SCAN+rVV10 near 300 K on 14 crystals of layers or chains, and none of molecules, it was typically a factor of 1.4 from the measured value, and mostly too high."}, "notes": ["The crystal is taken as perfectly ordered, and any mixing of its elements on one kind of site, as in a solid solution, would usually lower the conductivity, and greatly if their masses differ widely.", "The conductivity is a mean over directions, for the perfect lattice as it is at 0 K, whether or not that survives to this temperature.", "The force constants were fitted to the forces in 70 randomly displaced supercells, with Born charges found by perturbation theory with r²SCAN.", "Across weak bonds the value is the least sure: in three layered crystals, other random supercells moved it by 11 to 24%, and the ratio of the best direction to the worst by up to 37%.", "The strongest bonds set the cubic forces' share, which says little of a loosely held atom.", "The carriers' medians are weighted by the heat that each mode carries, and that of the free path needn't be the product of the other two. These medians follow whichever modes still carry the heat, so more scattering can raise them.", "The carriers' speed along a direction is only its part that way, and the figures that name no direction are of the mean.", "Branches are counted from the lowest at each wavevector.", "The phonons' mesh has 315 wavevectors, and a listed mode's share of the heat is that of all its equivalent wavevectors together. The modes nearest Γ also stand for the longer waves that the mesh misses, so their shares, and those of the lowest frequencies, depend on the mesh.", "Tunnelling between branches is in the conductivity, and is left out of the shares of the heat and of the medians.", "An element's sites are numbered in the order in which the structure lists them.", "Wavevectors q are in the reciprocal axes of the conventional cell.", "The values leave out spin–orbit coupling."], "caution": "The crystal's structure or ground state is in some doubt; see the notes after the results.", "structure": {"cell": {"a": 6.898, "b": 11.796, "c": 6.855, "beta": 115.7}, "sites": [["Ga", "4e", 0.0984, 0.2242, 0.4618], ["Te", "4e", 0.2452, 0.5154, 0.6811], ["S", "4e", 0.1262, 0.7401, 0.8815], ["S", "4e", 0.2479, 0.0468, 0.5145], ["S", "4e", 0.38, 0.1484, 0.0781]], "relaxed_in": "r²SCAN+rVV10", "starting_structure": "a calculated one from the Alexandria database"}, "values": {"conductivity_W_per_m_K": 0.92, "conductivity_by_axis_W_per_m_K": {"a": 0.67, "b": 0.93, "c": 1.2}, "principal_conductivities_W_per_m_K": [0.6, 0.93, 1.2], "isotopically_pure_conductivity_W_per_m_K": 0.93, "conductivity_in_100_nm_grains_W_per_m_K": 0.78, "conductivity_by_axis_within_one_100_nm_grain_W_per_m_K": {"a": 0.54, "b": 0.8, "c": 1.0}, "frequency_below_which_heat_is_carried_in_100_nm_grains_cm-1": {"50%": 38, "90%": 167}, "percent_of_heat_by_the_lowest_three_branches_in_100_nm_grains": 53, "lattice_thermal_diffusivity_mm2_per_s": 0.61, "isochoric_heat_capacity_MJ_per_m3_K": 1.5, "heat_carriers": {"median_free_path_nm": 11, "median_speed_km_per_s": 1.5, "median_lifetime_ps": 7.1, "percent_of_heat_capacity_that_carries_half_the_heat": 1.3}, "heat_carriers_along_the_best_direction": {"median_speed_km_per_s": 1.2, "median_lifetime_ps": 6.4, "percent_of_heat_capacity_that_carries_half_the_heat": 1.0}, "heat_carriers_along_the_worst_direction": {"median_speed_km_per_s": 1.1, "median_lifetime_ps": 8.1, "percent_of_heat_capacity_that_carries_half_the_heat": 0.5}, "frequency_below_which_heat_is_carried_cm-1": {"50%": 33, "90%": 152}, "percent_of_heat_by_frequency_cm-1": {"0 to 50": 68, "50 to 100": 15, "100 to 150": 7, "150 to 200": 4, "200 to 250": 0, "250 to 300": 0, "300 to 350": 2, "over 350": 4}, "percent_of_heat_by_branch": {"1": 21, "2": 21, "3": 19, "4": 4, "5": 3, "6": 2, "7 to 60": 30}, "modes_that_carry_the_most_heat": [{"branch": 2, "at": "q = (1/7, 0, 0)", "equivalent_wavevectors": 2, "frequency_cm-1": 13, "speed_km_per_s": 2.4, "lifetime_ps": 40, "percent_of_heat": 3.1}, {"branch": 3, "at": "q = (1/7, 0, −1/9)", "equivalent_wavevectors": 2, "frequency_cm-1": 24, "speed_km_per_s": 3.3, "lifetime_ps": 20, "percent_of_heat": 3.0}, {"branch": 2, "at": "q = (0, 1/5, 1/9)", "equivalent_wavevectors": 4, "frequency_cm-1": 21, "speed_km_per_s": 2.3, "lifetime_ps": 24, "percent_of_heat": 2.5}, {"branch": 1, "at": "q = (0, 1/5, 0)", "equivalent_wavevectors": 2, "frequency_cm-1": 10, "speed_km_per_s": 1.8, "lifetime_ps": 66, "percent_of_heat": 2.4}, {"branch": 2, "at": "q = (1/7, 1/5, −1/9)", "equivalent_wavevectors": 4, "frequency_cm-1": 22, "speed_km_per_s": 2.2, "lifetime_ps": 22, "percent_of_heat": 2.4}, {"branch": 3, "at": "q = (0, 0, 1/9)", "equivalent_wavevectors": 2, "frequency_cm-1": 22, "speed_km_per_s": 3.3, "lifetime_ps": 19, "percent_of_heat": 2.4}, {"branch": 3, "at": "q = (1/7, 1/5, 0)", "equivalent_wavevectors": 4, "frequency_cm-1": 27, "speed_km_per_s": 2.5, "lifetime_ps": 11, "percent_of_heat": 1.6}, {"branch": 3, "at": "q = (1/7, 0, 0)", "equivalent_wavevectors": 2, "frequency_cm-1": 19, "speed_km_per_s": 2.7, "lifetime_ps": 14, "percent_of_heat": 1.4}], "heat_capacity_weighted_anharmonic_linewidth_percent_of_frequency": 2.2, "cubic_forces_at_classical_thermal_displacements_percent_of_harmonic": 18, "four_phonon_percent_of_heat_carrying_phonons_scattering": 9, "tunnelling_percent_of_conductivity": 14}, "ground_state": {"method": "r²SCAN+rVV10", "program": "dft", "energy_above_hull_meV_per_atom": 53, "magnetic_order": "none"}, "notes_on_the_results": {"notes": ["The direction of the lowest principal value lies 6° from the normal to b and c.", "The conductivity would be 10% higher without four-phonon scattering, and 1% lower in the relaxation-time approximation.", "Our own correction for the longest sound waves, which phono3py's mesh samples poorly, gives 11% of the conductivity.", "The grains' walls are taken to scatter every phonon. The conductivity in grains includes 0.13 W/(m K) of tunnelling, which was calculated again with the walls' scattering added to the modes' widths. The values by axis within one grain include tunnelling.", "Tunnelling isn't calculated again for the mean values without four-phonon scattering and with one isotope of each element, but is held at 0.13 W/(m K).", "By the fitted force constants, the lowest optical mode at Γ is 43 cm⁻¹, moving the atoms mostly along c, with 43% of its kinetic energy on S (19% on S3 and 16% on S1), 38% on Ga and 19% on Te; and the lowest mode of the waves that double the cell, at q = (0, 1/2, 0), is 25 cm⁻¹, with 44% of its kinetic energy on Te, 33% on S (12% on S3 and 10% on S2) and 24% on Ga. Under 40 cm⁻¹ the fit can be off by tens of cm⁻¹, and can hide a weak instability. A mode can be low because its atoms are heavy, so these shares needn't show which atom is held most loosely.", "A separate calculation of its harmonic spectrum, by frozen waves, found no imaginary mode at its own wavevectors.", "The remaining notes are on the crystal's structure and ground state.", "In r²SCAN+rVV10, a gap as narrow as this crystal's is often half the real one, or less."]}, "run_times": {"this_property": ["Drawing of randomly displaced supercells: 2 s on 4 vCPUs (AMD EPYC).", "r²SCAN+rVV10 single point, 74 runs: from 14 s (80 atoms, 8 k-points) to 2.5 min (100 atoms, 16 k-points) on 16 vCPUs, summing to 59 min.", "r²SCAN DFPT permittivity and Born charges with their ground state (20 atoms, 90 k-points, 270-point k-mesh for the density and further k-points of its own for the field's response): 3.0 min on 16 vCPUs (AMD EPYC).", "phono3py and FourPhonon, phonon Boltzmann transport with three-phonon scattering and randomly sampled four-phonon processes, after a fit of force constants to given forces (20 atoms, 315 three-phonon q-points): 5.2 min on 16 vCPUs (Intel Xeon).", "Together these used 18 vCPU-hours."]}}